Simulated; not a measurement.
{"formula": "Th2Mn2Ge2C", "space_group": "C2/m", "property": "relaxed structure and formation energy", "method": {"name": "r²SCAN", "program": "our DFT code", "known_error": "On magnetic metals in our tests, it missed measured formation enthalpies by 0.08 eV per atom and volumes by 2% on average. Its competing phases and elements may have used any of our builds. Put on one zero, their energies agreed within 0.13 meV per atom in nine of ten, but about one magnetic run in fifty ended in another state."}, "notes": ["A learned potential took the relaxation's first steps, and DFT finished it. No distortion of lower symmetry was looked for, except any that an order of spins or orbitals brings, so the crystal may be unstable against one.", "The values with spin–orbit coupling rest on a further run, with no atom moved and the spins started along c. All the others leave it out. In our tests on ThN and ThTe, the coupling raised the formation energy by 0.01 eV per atom in our DFT code, but by 0.06 and 0.03 in VASP.", "The hull is built from a list of measured and predicted phases of these elements, in the same method. Most of those were relaxed by a learned potential and then loosely by DFT, which in a few left the potential's cell as it was.", "In our tests the cohesive energies of 22 transition metals missed by 0.4 eV per atom on average, and a compound carries its elements' errors in proportion.", "In our tests the cohesive energies of Th to Cm missed by up to 1 eV per atom.", "The states at the Fermi level are averaged over about 0.1 eV.", "Our list of phases has no other structure of this formula, so none was compared.", "Thorium has no stable isotope, so this crystal is radioactive.", "r²SCAN can give a metal moments that are too large, or that the real one lacks, and can choose the wrong order."], "values": {"formation_energy_eV_per_atom": -0.601, "energy_above_hull_meV_per_atom": 17, "cohesive_energy_eV_per_atom": 5.42, "band_gap_eV": 0.0, "states_at_fermi_level_per_eV_per_atom": 0.37, "unenhanced_sommerfeld_coefficient_mJ_per_K2_per_mol_of_atoms": 0.88, "density_g_per_cm3": 9.15, "volume_Å3_per_atom": 18.96, "magnetic_order": "antiferromagnetic", "kind_of_order_is_decided_in_this_method": true, "net_moment_μB_per_formula_unit": 0.0, "formation_energy_with_spin_orbit_eV_per_atom": -0.604, "band_gap_with_spin_orbit_eV": 0.0, "states_at_fermi_level_with_spin_orbit_per_eV_per_atom": 0.36, "dimensions_of_bonding": 3, "is_polar": false, "nearest_neighbours_Å": {"Mn–C": 1.94, "Mn–Ge": 2.51, "Th–C": 2.68}, "neighbours": {"Th": "2 C at 2.68 Å (98° apart), 5 Ge (1 at 3.11, 2 at 3.15 and 2 at 3.25 Å), 6 Mn at 3.20 to 3.72 Å and 6 Th at 3.52 to 4.13 Å [1 more Ge at 3.99 Å]", "Mn": "1 C at 1.94 Å, 3 Ge (2 at 2.51 and 1 at 2.55 Å), 2 Mn at 2.90 Å and 5 Th (2 at 3.20, 2 at 3.40 and 1 at 3.43 Å)", "Ge": "3 Mn (2 at 2.51 and 1 at 2.55 Å), 1 Ge at 3.03 Å and 5 Th (1 at 3.11, 2 at 3.15 and 2 at 3.25 Å)", "C": "2 Mn at 1.94 Å (180° apart) and 4 Th at 2.68 Å [CMn₂Th₄ octahedron, angles 82 to 98°]"}, "lowest_mixture_of_other_formulas": [{"formula": "ThMn2GeC", "space_group": "Cmcm", "share_of_atoms": 0.714, "formation_energy_eV_per_atom": -0.501, "structure_is_from": "Alexandria"}, {"formula": "ThGe", "space_group": "Fm-3m", "share_of_atoms": 0.286, "formation_energy_eV_per_atom": -0.909, "structure_is_from": "the Materials Project"}], "energy_above_that_mixture_meV_per_atom": 17}, "structure": {"cell": {"a": 12.015, "b": 4.031, "c": 7.169, "beta": 130.14}, "sites": [["Th", "4i", 0.4441, 0, 0.1745], ["Mn", "4i", 0.1949, 0, 0.3134], ["Ge", "4i", 0.1611, 0, 0.6303], ["C", "2a", 0, 0, 0]], "relaxed_in": "r²SCAN", "before_relaxation": {"source": "a calculated one from the Open Quantum Materials Database", "space_group": "C2/m", "cell": {"a": 11.062, "b": 4.133, "c": 7.031, "beta": 129.34}, "sites": [["Th", "4i", 0.4456, 0, 0.1794], ["Mn", "4i", 0.1961, 0, 0.2991], ["Ge", "4i", 0.1694, 0, 0.6162], ["C", "2a", 0, 0, 0]]}}, "notes_on_the_results": {"notes": ["The formation energy is relative to fcc Th, antiferromagnetic δ-Mn (lower in r²SCAN than its usual form), diamond Ge and graphite.", "The relaxed crystal is itself among the listed phases, one from Alexandria."]}, "run_times": {"relaxation_and_ground_state": ["The learned potential PET-OMat, first guess at the structure, which DFT may not use (7 atoms): 7 s on 4 vCPUs (Intel Xeon).", "Our DFT code, r²SCAN single point, 10 runs (7 atoms, spin-polarised): from 13 s (240 k-points, light settings) to 37 s (288 k-points, light settings) on 4 vCPUs (Intel Xeon), summing to 3.8 min.", "Our DFT code, r²SCAN single point, 17 runs (spin-polarised): from 12 s (7 atoms, 720 k-points) to 46 s (28 atoms, 72 k-points, light settings) on 16 vCPUs, summing to 6.5 min.", "Our DFT code, r²SCAN relaxation, 4 runs (spin-polarised): from 16 s (7 atoms, 288 k-points, 3 steps) to 39 s (7 atoms, 288 k-points, 8 steps) on 16 vCPUs (Intel Xeon), summing to 2.1 min.", "Our DFT code, r²SCAN single point with band energies (14 atoms, 384 k-points, bands at 277 k-points, spin-polarised): 58 s on 16 vCPUs (Intel Xeon).", "Our DFT code, r²SCAN single point with density of states (14 atoms, 96 k-points, 768-point k-mesh for the density of states, spin-polarised): 42 s on 16 vCPUs (Intel Xeon).", "Our DFT code, r²SCAN+SOC single point with density of states (14 atoms, 96 k-points, 768-point k-mesh for the density of states): 2.4 min on 16 vCPUs (Intel Xeon).", "Together these used 3.6 vCPU-hours."]}}